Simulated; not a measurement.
{"formula": "FeAmI6", "space_group": "C2/m", "property": "relaxed structure and formation energy", "method": {"name": "r²SCAN+U+rVV10 (U = 2.5 eV on Fe)", "program": "dft", "known_error": "On oxides and halides with a U in our tests, it missed measured formation enthalpies by 0.03 eV per atom and volumes by 2% on average."}, "notes": ["DFT took every step of the relaxation. No distortion of lower symmetry was looked for, except any that an order of spins or orbitals brings, so the crystal may be unstable against one.", "The values with spin–orbit coupling rest on a further run, with no atom moved and the spins started along c. All the others leave it out. With Pa to Cm we haven't tested the coupling's effect on the formation energy against measurement, and it can differ much between functionals and between programs.", "The hull is built from a list of measured and predicted phases of these elements, in the same method. Most of those were relaxed by a learned potential and then loosely by DFT, which in a few left the potential's cell as it was.", "The energies of the metals with a U, and of O₂, F₂ and Cl₂, each have a shift that is fitted to measured formation enthalpies.", "The density takes Am's mass number as 243.", "The states at the Fermi level are averaged over about 0.1 eV.", "A label such as I1 counts that element's sites, in the structure's order.", "Nearly all the compounds of Am from which the hull is built are copies of like elements' compounds, so a missing competing phase is likelier than usual.", "A partly filled 5f shell has several states in r²SCAN, and a calculation can end in one that is up to 0.1 eV per atom above the lowest, with another gap and another ranking of the magnetic orders. In our tests against measurement, r²SCAN bound trivalent americium too weakly, by about 0.8 eV for each Am atom, and tetravalent by 0.4. So it can make americium divalent where it really isn't.", "The moments on americium are the spins alone, without the orbital moment. In trivalent americium, the usual kind, the orbital moment cancels the spin, so americium may really have no moment.", "Americium has no stable isotope, so this crystal is radioactive.", "r²SCAN puts the filled 5f levels of americium too high and the empty ones too low, which can close a gap, and then makes its magnetic order unreliable.", "r²SCAN+U+rVV10 can choose the wrong magnetic order, or give one to a crystal that really has none."], "caution": "Some of these results are doubtful; see the notes after them.", "structure": {"cell": {"a": 7.189, "b": 12.552, "c": 6.899, "beta": 89.8}, "sites": [["Fe", "2a", 0, 0, 0], ["Am", "2c", 0, 0, 0.5], ["I", "4i", 0.3281, 0, 0.7693], ["I", "8j", 0.1609, 0.1651, 0.2324]], "relaxed_in": "r²SCAN+U+rVV10 (U = 2.5 eV on Fe)", "before_relaxation": {"source": "a guess, made by putting other elements into another crystal's structure, with its cell estimated from like compounds, by learned potentials and a fit to DFT's volumes", "space_group": "C2/m", "cell": {"a": 7.923, "b": 13.501, "c": 7.023, "beta": 90.82}, "sites": [["Fe", "2a", 0, 0, 0], ["Am", "2c", 0, 0, 0.5], ["I", "4i", 0.2971, 0, 0.7755], ["I", "8j", 0.1493, 0.1515, 0.23]]}}, "values": {"formation_energy_eV_per_atom": -0.754, "energy_above_hull_meV_per_atom": 86, "band_gap_eV": 0.0, "states_at_fermi_level_per_eV_per_atom": 0.51, "unenhanced_sommerfeld_coefficient_mJ_per_K2_per_mol_of_atoms": 1.19, "density_g_per_cm3": 5.66, "volume_Å3_per_atom": 38.91, "magnetic_order": "ferrimagnetic", "kind_of_order_is_decided_in_this_method": false, "net_moment_μB_per_formula_unit": 1.0, "formation_energy_with_spin_orbit_eV_per_atom": -0.777, "band_gap_with_spin_orbit_eV": 0.0, "states_at_fermi_level_with_spin_orbit_per_eV_per_atom": 0.57, "dimensions_of_bonding": 1, "is_polar": false, "nearest_neighbours_Å": {"Fe–I": 2.84, "Am–I": 3.0}, "neighbours": {"Fe": "6 I (2 at 2.84 and 4 at 2.87 Å) [FeI₆ octahedron]", "Am": "6 I (4 at 3.00 and 2 at 3.01 Å) [AmI₆ octahedron, angles 85 to 95°]", "I1": "1 Fe at 2.84 Å and 1 Am at 3.01 Å", "I2": "1 Fe at 2.87 Å and 1 Am at 3.00 Å"}, "shortest_distances_of_other_pairs_Å": {"Fe–Am": 3.45}, "lowest_mixture_of_other_formulas": [{"formula": "AmI3", "space_group": "Cmcm", "share_of_atoms": 0.5, "formation_energy_eV_per_atom": -1.357, "structure_is_by_analogy": true}, {"formula": "FeI2", "space_group": "C2/m", "share_of_atoms": 0.375, "formation_energy_eV_per_atom": -0.431, "structure_is_from": "the Materials Project"}, {"formula": "I2", "share_of_atoms": 0.125}], "energy_above_that_mixture_meV_per_atom": 86}, "notes_on_the_results": {"notes": ["The crystal's structure is within 0.1 Å of space group P-31m.", "Through its 6 I, Fe shares faces with 2 Am. Through its 6 I, Am shares faces with 2 Fe.", "The strongest bonds, judged by their lengths, form chains, and the shortest contact between those is I–I at 4.04 Å.", "The formation energy is relative to Fe's fitted energy, double hcp Am (antiferromagnetic in r²SCAN+rVV10, unlike the real metal) and solid I₂.", "The magnetic order is undecided, since the runs disagree on how the lowest states rank.", "Against the structure on which the magnetic orders were first compared, the lowest one's relaxation strains the crystal by up to 3.5%.", "Occupations of the d shells' natural orbitals, out of 1 for each spin, with U = 2.5 eV on Fe: Fe, majority 1.00 × 4, 0.99 and minority 0.85, 0.20, 0.19, 0.03 × 2.", "The electrons with a U may settle in several states, and this is the lowest that a search found in this cell.", "The crystal comes out as a metal with its U, which suits insulators: a U favours moments, and an order of charges or orbitals that would open a gap can be missed."]}, "run_times": {"relaxation_and_ground_state": ["r²SCAN+U+rVV10 single point, 12 runs (8 atoms, spin-polarised): from 51 s (16 k-points, light settings) to 11 min (36 k-points) on 4 vCPUs (Intel Xeon), summing to 52 min.", "r²SCAN+U+rVV10 single point, 14 runs (spin-polarised, light settings): from 28 s (8 atoms, 4×4×4 k-mesh) to 4.6 min (16 atoms, 32 k-points) on 16 vCPUs (Intel Xeon), summing to 19 min.", "r²SCAN+U+rVV10 search for the lowest filling of the orbitals, 2 runs (8 atoms, 8 k-points, spin-polarised, light settings): 74 s to 3.5 min each on 4 vCPUs (Intel Xeon).", "r²SCAN+U+rVV10 relaxation, 6 runs (8 atoms, spin-polarised): from 7.6 min (300 k-points, 4 steps) to 15 min (120 k-points, 16 steps) on 16 vCPUs (Intel Xeon), summing to 69 min.", "r²SCAN+U+rVV10 relaxation (16 atoms, 72 k-points, spin-polarised, 13 steps): 77 min on 32 vCPUs (Intel Xeon).", "r²SCAN+U+rVV10 relaxation, with its SCF unconverged (16 atoms, 72 k-points, spin-polarised): 7.8 min on 16 vCPUs (Intel Xeon).", "r²SCAN+U+rVV10 single point with band energies, 2 runs (8 atoms, 300 k-points, spin-polarised): 2.6 min (bands at 212 k-points) and 4.0 min (bands at 21 k-points) on 16 vCPUs (Intel Xeon).", "r²SCAN+U+rVV10 single point with density of states (8 atoms, 64 k-points, 512-point k-mesh for the density of states, spin-polarised): 89 s on 16 vCPUs (Intel Xeon).", "r²SCAN+U+rVV10+SOC single point with density of states (8 atoms, 64 k-points, 512-point k-mesh for the density of states): 9.9 min on 16 vCPUs (Intel Xeon).", "Together these used 75 vCPU-hours."]}}